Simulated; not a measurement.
{"formula": "Li3VO4", "space_group": "Pmn2_1", "property": "core-level shift in X-ray photoemission", "of": {"line": "O 1s", "reference": "IrO₂, in space group 136"}, "method": {"name": "r²SCAN without spin–orbit coupling, with a core electron taken out of one atom in a supercell of 64 atoms, and the valence electrons relaxed (ΔSCF). Our own script subtracts the reference crystal's result", "program": "VASP 6.6.1, with our DFT code and pydefect 0.10.1 for a charged supercell's images", "known_error": "In our tests on 16 lines of oxides with a gap, 11 shifts were 0.4 to 1.5 eV above the measured ones, by 1.1 on average, and the others, which were Ti's and those of the narrow-gap Bi₂O₂Se, were up to 0.8 below them."}, "notes": ["The hole leaves the supercell charged. The screening part includes a correction of +0.78 eV for its periodic images, with the electrons' permittivity of 3.0 to 3.1 that our DFT code gives in r²SCAN.", "Counted from the valence band's top, as the known error's measurements of such crystals are too, a shift tells as much of that top as of the atom's charge. Counted from the Fermi level, as most spectra are, the line would lie higher by up to that top's real distance from the conduction band. The top is r²SCAN's, whose error differs between kinds of state, so a small shift between two crystals with unlike tops may be the functional's.", "The sites of O are numbered as the structure lists them, and a value without a site is the mean over its atoms.", "A positive shift is a higher binding energy than the reference's. The initial-state part is from the level's depth in the ground state, and the screening part is positive where the hole is screened less well than in the reference. Satellites, vibrations and surfaces are left out.", "The level's depth is from the crystal's own cell, and the screening part from two runs of the supercell with the same settings, with the hole and without. There the hole's atom is a species of its own, and the others may have softer PAW files.", "The reference was calculated at its measured structure.", "The remaining notes are on the crystal's structure and ground state.", "In a chromate or an alkali metal's vanadate, the gap in r²SCAN can be too wide, as four were by 15 to 23% in our tests."], "structure": {"cell": {"a": 6.286, "b": 5.413, "c": 4.923}, "sites": [["Li", "2a", 0, 0.1675, 0], ["Li", "4b", 0.2475, 0.3322, 0.4996], ["V", "2a", 0, 0.8303, 0.4907], ["O", "2a", 0, 0.1313, 0.5988], ["O", "2a", 0, 0.8274, 0.1436], ["O", "4b", 0.2247, 0.6802, 0.6005]], "relaxed_in": "r²SCAN", "starting_structure": "a measured one from the Crystallography Open Database"}, "values": {"binding_energy_from_the_valence_band_top_eV": 527.75, "binding_energy_shift_eV": -2.25, "initial_state_part_eV": -4.05, "screening_part_eV": 1.8, "binding_energy_from_the_valence_band_top_by_site_eV": {"O1": 527.74, "O2": 527.78, "O3": 527.73}, "binding_energy_shift_by_site_eV": {"O1": -2.26, "O2": -2.22, "O3": -2.27}, "initial_state_part_by_site_eV": {"O1": -4.06, "O2": -4.04, "O3": -4.05}, "screening_part_by_site_eV": {"O1": 1.8, "O2": 1.81, "O3": 1.78}, "counted_from": "the valence band's top", "reference_counted_from": "the Fermi level"}, "ground_state": {"method": "r²SCAN", "program": "our DFT code", "energy_above_hull_meV_per_atom": 0, "magnetic_order": "none"}, "run_times": {"this_property": ["Our DFT code, r²SCAN DFPT permittivity and Born charges with their ground state (16 atoms, 72 k-points, further k-points of its own for the field's response): 24 s on 4 vCPUs (Intel Xeon Platinum 8488C).", "pydefect, image-charge correction: 1 s on 4 vCPUs (AMD EPYC).", "Its runs, timed or not, include those on its reference."]}}